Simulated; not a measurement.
{"formula": "PbGeO3", "space_group": "R-3", "property": "effective masses", "method": {"name": "r²SCAN without spin–orbit coupling or phonons, as the bare bands' conductivity masses, averaged over each edge's carriers at 300 K", "program": "The DFT code and BoltzTraP2 26.3.1", "known_error": "In our tests against HSE06 with spin–orbit coupling, r²SCAN's mean masses were 8% off for the electrons of 12 semiconductors and 13% off for the holes of nine, which were mostly too light."}, "notes": ["A carrier's mass is the harmonic mean over directions.", "The distance to the next band is the least at one k-point, among the states within 0.1 eV of the edge.", "Spin–orbit coupling on its heavy atoms can change the masses markedly.", "Coordinates of k are in the reciprocal axes of the conventional cell.", "The remaining notes are on the crystal's structure and ground state.", "The gap in r²SCAN is typically 20 to 30% too narrow, by our tests.", "With spin–orbit coupling a gap in r²SCAN is usually too narrow, so it needn't be nearer the real one than the gap without."], "caution": "The crystal's structure or ground state is in some doubt; see the notes after the results.", "structure": {"cell": {"a": 15.636, "c": 7.289}, "sites": [["Pb", "18f", 0.0466, 0.2542, 0.463], ["Ge", "18f", 0.0428, 0.2204, 0.9778], ["O", "18f", 0.0004, 0.2538, 0.7852], ["O", "18f", 0.0167, 0.4532, 0.8013], ["O", "18f", 0.056, 0.8769, 0.8986]], "relaxed_in": "r²SCAN", "starting_structure": "a measured one from the Crystallography Open Database"}, "values": {"electron_mass_mₑ": 0.61, "electron_masses_by_direction_mₑ": {"in the ab plane": 0.68, "along c": 0.52}, "electron_density_of_states_mass_mₑ": 0.95, "effective_density_of_conduction_states_at_300_K_per_cm3": 2.3e+19, "conduction_bottom_at": "near k = (0, 0, 0.47)", "distance_to_the_next_conduction_band_eV": 0.62, "hole_mass_mₑ": 2.8, "hole_masses_by_direction_mₑ": {"in the ab plane": 4.3, "along c": 1.6}, "hole_density_of_states_mass_mₑ": 3.5, "effective_density_of_valence_states_at_300_K_per_cm3": 1.6e+20, "valence_top_at": "zone-boundary point k = (0, 1, 0.5)", "distance_to_the_next_valence_band_eV": 0.17}, "ground_state": {"method": "r²SCAN", "program": "dft", "energy_above_hull_meV_per_atom": 0, "magnetic_order": "none"}, "notes_on_the_results": {"notes": ["The remaining notes are on the crystal's structure and ground state.", "The ground state's band edges weren't searched for again with spin–orbit coupling, so its gap with that may be too wide."]}, "run_times": {"this_property": ["r²SCAN single point with band energies, 5 runs (30 atoms, 28 k-points): from 16 s (bands at 26 k-points) to 54 s (bands at 320 k-points) on 16 vCPUs (AMD EPYC), summing to 3.5 min.", "r²SCAN single point with band energies (30 atoms, 28 k-points, bands at 1 k-point): 18 s on 4 vCPUs (AMD EPYC).", "BoltzTraP2, band interpolation and Boltzmann transport (30 atoms, 5 bands, 335 irreducible k-points): 3 s on 4 vCPUs (AMD EPYC).", "Together these used 57 vCPU-minutes."]}}